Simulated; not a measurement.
{"formula": "Y2Fe17C2", "space_group": "C2/m", "property": "relaxed structure and formation energy", "method": {"name": "r²SCAN", "program": "dft", "known_error": "On magnetic metals in our tests, it missed measured formation enthalpies by 0.08 eV per atom and volumes by 2% on average. Its competing phases and elements may have used any of our builds. Put on one zero, their energies agreed within 0.13 meV per atom in nine of ten, but about one magnetic run in fifty ended in another state."}, "notes": ["A learned potential took the relaxation's first steps, and DFT finished it. No distortion of lower symmetry was looked for, except any that an order of spins or orbitals brings, so the crystal may be unstable against one.", "The hull is built from a list of measured and predicted phases of these elements, in the same method. Most of those were relaxed by a learned potential and then loosely by DFT, which in a few left the potential's cell as it was.", "In our tests the cohesive energies of 22 transition metals missed by 0.4 eV per atom on average, and a compound carries its elements' errors in proportion.", "The states at the Fermi level are averaged over about 0.1 eV.", "A label such as Fe1 counts that element's sites, in the structure's order.", "The formation energy is relative to hcp Y (ferromagnetic in r²SCAN, unlike the real metal; the moments lower that metal by about 40 meV per Y atom), ferromagnetic bcc Fe and graphite.", "Our list of phases has no other structure of this formula, so none was compared.", "The relaxed crystal is itself among the listed phases, one from the Materials Project.", "r²SCAN puts the magnetic metals Cr, Fe and Co too low in energy beside many of their compounds, so one that has been made can seem unstable, most of all where that element is among its competing phases. In our tests, the formation energies of CoSb, Co₂P, Zr₂Co, HfCo₂, FeGe, FeSi and Cr₃Si lay about 0.1 to 0.2 eV per atom above measured ones, but those of Pt's alloys with Cr or Fe (CrPt₃, FePt, FePt₃ and Fe₃Pt) lay about as far below.", "r²SCAN can give a metal moments that are too large, or that the real one lacks, and can choose the wrong order."], "structure": {"cell": {"a": 9.693, "b": 8.642, "c": 6.513, "beta": 98.36}, "sites": [["Y", "4i", 0.343, 0, 0.1611], ["Fe", "2a", 0, 0, 0], ["Fe", "4f", 0.25, 0.25, 0.5], ["Fe", "4h", 0, 0.292, 0.5], ["Fe", "4i", 0.0968, 0, 0.4047], ["Fe", "4i", 0.3445, 0, 0.6462], ["Fe", "8j", 0.0973, 0.2457, 0.1581], ["Fe", "8j", 0.1415, 0.1429, 0.782], ["C", "4e", 0.25, 0.25, 0]], "relaxed_in": "r²SCAN", "before_relaxation": {"source": "a calculated one from the Materials Project", "space_group": "C2/m", "cell": {"a": 9.669, "b": 8.59, "c": 6.493, "beta": 98.48}, "sites": [["Y", "4i", 0.3452, 0, 0.1622], ["Fe", "2a", 0, 0, 0], ["Fe", "4f", 0.25, 0.25, 0.5], ["Fe", "4h", 0, 0.2887, 0.5], ["Fe", "4i", 0.096, 0, 0.404], ["Fe", "4i", 0.3437, 0, 0.6483], ["Fe", "8j", 0.0975, 0.2462, 0.1579], ["Fe", "8j", 0.1429, 0.1424, 0.7852], ["C", "4e", 0.25, 0.25, 0]]}}, "values": {"formation_energy_eV_per_atom": -0.038, "energy_above_hull_meV_per_atom": 50, "cohesive_energy_eV_per_atom": 4.93, "band_gap_eV": 0.0, "states_at_fermi_level_per_eV_per_atom": 0.47, "unenhanced_sommerfeld_coefficient_mJ_per_K2_per_mol_of_atoms": 1.11, "density_g_per_cm3": 7.08, "volume_Å3_per_atom": 12.85, "magnetic_order": "ferromagnetic", "kind_of_order_is_decided_in_this_method": true, "net_moment_μB_per_formula_unit": 41.94, "dimensions_of_bonding": 3, "is_polar": false, "nearest_neighbours_Å": {"Fe–C": 1.88, "Fe–Fe": 2.4, "Y–C": 2.51}, "neighbours": {"Y": "2 C at 2.51 Å (119° apart) and 19 Fe at 3.05 to 3.36 Å", "Fe1": "10 Fe (4 at 2.45, 4 at 2.48 and 2 at 2.67 Å)", "Fe2": "10 Fe at 2.43 to 2.64 Å and 2 Y at 3.31 Å", "Fe3": "10 Fe at 2.45 to 2.79 Å and 2 Y at 3.07 Å [distorted icosahedron]", "Fe4": "13 Fe at 2.40 to 2.79 Å and 1 Y at 3.05 Å", "Fe5": "9 Fe at 2.48 to 2.67 Å and 2 Y at 3.11 and 3.16 Å", "Fe6": "1 C at 1.92 Å, 9 Fe at 2.48 to 2.70 Å and 3 Y (1 at 3.14, 1 at 3.19 and 1 at 3.30 Å)", "Fe7": "1 C at 1.88 Å, 10 Fe at 2.43 to 2.74 Å and 2 Y at 3.11 and 3.17 Å", "C": "4 Fe (2 at 1.88 and 2 at 1.92 Å) and 2 Y at 2.51 Å [CFe₄Y₂ octahedron]"}, "shortest_distances_of_other_pairs_Å": {"Y–Y": 3.94}, "lowest_mixture_of_other_formulas": [{"formula": "Fe", "share_of_atoms": 0.783}, {"formula": "Y12Fe5C15", "space_group": "P-62m", "share_of_atoms": 0.169, "formation_energy_eV_per_atom": -0.403, "structure_is_from": "Alexandria"}, {"formula": "Y2C", "space_group": "R-3m", "share_of_atoms": 0.048, "formation_energy_eV_per_atom": -0.418, "structure_is_from": "the Materials Project"}], "energy_above_that_mixture_meV_per_atom": 50}, "run_times": {"relaxation_and_ground_state": ["The learned potential PET-OMat, first guess at the structure, which DFT may not use (21 atoms): 14 s on 4 vCPUs (AMD EPYC).", "r²SCAN single point (21 atoms, 45 k-points, spin-polarised): 24 s on 4 vCPUs (Intel Xeon).", "r²SCAN single point, 45 runs: from 12 s (21 atoms, 180 k-points, light settings) to 2.8 min (42 atoms, 192 k-points, spin-polarised) on 16 vCPUs, summing to 28 min.", "r²SCAN relaxation, 3 runs (spin-polarised): from 31 s (21 atoms, 180 k-points, 6 steps) to 3.7 min (42 atoms, 75 k-points, 7 steps) on 16 vCPUs, summing to 5.3 min.", "r²SCAN single point with band energies, 2 runs (21 atoms, 336 k-points, bands at 121 k-points, spin-polarised): 1.7 to 1.8 min each on 16 vCPUs (Intel Xeon).", "Together these used 9.9 vCPU-hours."]}}